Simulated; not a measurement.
{"formula": "Sc4Sb2N", "space_group": "I4/mmm", "property": "orbital make-up of the electronic states", "method": {"name": "r²SCAN, with Löwdin's projections of the states", "program": "our DFT code", "known_error": "In our tests on 61 crystals, our DFT code and VASP agreed within 0.05 eV on a centre and 1 point on a share nine times in ten, but another choice of orbitals often changes a share by 10 to 60% of itself, and typically moves a centre by 0.1 eV, or by 0.3 for an early metal's d and 0.7 for a metal's p."}, "notes": ["Our DFT code projects the states on free atoms' orbitals, made orthogonal by Löwdin's method, and our own script averages over energy, so counts and shares are approximate.", "A shell's centre is the mean energy of the middle 80% of its filled states, over all its element's atoms, and its marks are the means around their 10% and 90% points. Its count includes its share of the bonds, so a formally empty shell has one too.", "What a shell has below the lowest energy that is counted, as in the 2s bands of N, O and F, is left out, so its count can be short.", "Energies are from the Fermi level, and states are counted down to −12 eV, or −17 for Sb 5s. A shell may have gaps between its marks, so its centre is a mean and needn't be a level. Weight in a distant band can pull a mark far out, and the centre too.", "Densities of states are of both spins, and are converged to about 5%, except beside narrow peaks and in dips. Those at the Fermi level are averaged over about 0.1 eV, so beside a steep edge they take in its tail.", "The rest of the states lies in shells that aren't named, such as most elements' outer s, or in no orbital, as between the atoms. Most metals' empty p shells aren't projected on, so their neighbours' counts and shares take in part of that weight.", "The d shell of Sc is wide enough to take in part of the neighbours' states, so its weight in the filled states and at the Fermi level can be too high.", "These states are calculated without spin–orbit coupling, which would split Sb 5p."], "caution": "The crystal's structure or ground state is in some doubt; see the notes after the results.", "values": {"filled_shells": {"Sc 3d": {"electrons_per_atom": 1.9, "centre_eV": -2.54, "lower_mark_eV": -6.2, "upper_mark_eV": -0.2}, "Sb 5s": {"electrons_per_atom": 1.6, "centre_eV": -10.33, "lower_mark_eV": -10.8, "upper_mark_eV": -9.0}, "Sb 5p": {"electrons_per_atom": 4.0, "centre_eV": -3.5, "lower_mark_eV": -5.1, "upper_mark_eV": -2.5}, "N 2p": {"electrons_per_atom": 4.2, "centre_eV": -4.64, "lower_mark_eV": -5.7, "upper_mark_eV": -3.5}}, "states_at_the_fermi_level_per_eV_per_atom": 0.76, "mean_states_per_eV_per_atom_in_ranges_from_the_fermi_level": {"−1.5 to 0 eV": 0.29, "−0.3 to 0 eV": 0.64, "0 to 0.3 eV": 0.75, "0 to 1.5 eV": 0.96}, "shares_at_the_fermi_level_percent": {"Sc 3d": 88, "Sb 5p": 4, "N 2p": 1, "the rest": 7}, "states_at_the_fermi_level_per_eV_per_atom_of_its_element": {"Sc 3d": 1.17, "Sb 5s": 0.006, "Sb 5p": 0.1, "N 2p": 0.071}}, "structure": {"cell": {"a": 4.334, "c": 14.985}, "sites": [["Sc", "4c", 0, 0.5, 0], ["Sc", "4e", 0, 0, 0.157], ["Sb", "4e", 0, 0, 0.3546], ["N", "2a", 0, 0, 0]], "relaxed_in": "r²SCAN", "starting_structure": "a calculated one from the Alexandria database"}, "ground_state": {"method": "r²SCAN", "program": "our DFT code", "energy_above_hull_meV_per_atom": 55, "magnetic_order": "ferromagnetic", "kind_of_order_is_decided_in_this_method": false}, "notes_on_the_results": {"notes": ["Within 1.5 eV of the Fermi level the density of states, per eV and atom and averaged over about 0.1 eV, is highest (1.24) at +1.15 eV. Within 1.5 eV of the Fermi level it is lowest (0.015) at −1.15 eV.", "The remaining notes are on the crystal's structure and ground state.", "The magnetic order is undecided, since the lowest states are too close to rank with confidence. DFT often gives a metal weak moments that the real one lacks, so this one's may not be real."]}, "run_times": {"this_property": ["Our DFT code, r²SCAN single point with density of states (7 atoms, 9×9×9 k-mesh, 16×16×16 k-mesh for the density of states, spin-polarised): 35 s on 16 vCPUs (AMD EPYC)."]}}